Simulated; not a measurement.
{"formula": "CoBiSb", "space_group": "Pmn2_1", "property": "plasma frequency and Fermi velocity", "method": {"name": "r²SCAN", "program": "The DFT code and BoltzTraP2 26.3.1", "known_error": "In our tests on 28 metals, its plasma frequencies missed the measured ones by 13% in the median and were mostly too high, most of all in the magnets Fe and FeSn, at 1.7 and 2.6 times the measured."}, "notes": ["BoltzTraP2 interpolated the bands from 252 irreducible k-points. The sums over the Fermi surface are at 300 K, without spin–orbit coupling. The plasma frequency is Drude's, unscreened. All electrons are taken to have one mean free path λ, which isn't calculated. Correlations that make electrons heavier are left out.", "The remaining notes are on the crystal's structure and ground state.", "r²SCAN puts the magnetic metals Cr, Fe and Co too low in energy beside many of their compounds, so one that has been made can seem unstable, most of all where that element is among its competing phases."], "structure": {"cell": {"a": 3.489, "b": 5.664, "c": 6.52}, "sites": [["Co", "2a", 0, 0.2325, 0], ["Bi", "2a", 0, 0.4529, 0.358], ["Sb", "2a", 0, 0.0433, 0.6469]], "relaxed_in": "r²SCAN", "starting_structure": "a calculated one from the Alexandria database"}, "values": {"plasma_frequency_eV": 3.25, "rms_fermi_velocity_1e5_m_per_s": 5.13, "resistivity_times_mean_free_path_1e-16_ohm_m2": 24.4, "lowest_plasma_frequency_eV": 2.41, "highest_plasma_frequency_eV": 4.28, "resistivity_times_mean_free_path_along_best_axis_1e-16_ohm_m2": 13.6, "resistivity_times_mean_free_path_along_worst_axis_1e-16_ohm_m2": 44.8}, "ground_state": {"method": "r²SCAN", "program": "dft", "energy_above_hull_meV_per_atom": 136, "magnetic_order": "none"}, "notes_on_the_results": {"notes": ["The plasma frequency is 4.28 eV along a, 2.75 along b and 2.41 along c, with a root mean square of 3.25. On their own k-mesh, these sums have 0.33 states per eV and atom at the Fermi level.", "The resistivity times λ is 13.6 × 10⁻¹⁶ Ω m² along a, 37.0 along b and 44.8 along c, with a harmonic mean of 24.4."]}, "run_times": {"this_property": ["r²SCAN single point with band energies (6 atoms, 320 k-points, bands at 105 k-points): 34 s on 4 vCPUs (Intel Xeon).", "r²SCAN single point with band energies, 2 runs (6 atoms, 320 k-points): 8 s (bands at 252 k-points) and 9 s (bands at 320 k-points) on 16 vCPUs (AMD EPYC).", "BoltzTraP2, band interpolation and Boltzmann transport, 2 runs (6 atoms, 6 bands): 4 s (105 irreducible k-points) and 6 s (252 irreducible k-points) on 4 vCPUs (AMD EPYC).", "Together these used 7.5 vCPU-minutes."]}}